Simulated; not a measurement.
{"formula": "Zr3AuC2", "space_group": "P6_3/mmc", "property": "Mössbauer parameters", "of": {"nucleus": "197Au"}, "method": {"name": "r²SCAN", "program": "dft", "known_error": "Those of linear gold(I) were 11 to 38% too small, and those of square-planar gold(III) up to 1.9 mm/s off, most of all where the measured one is near zero. These runs use the DFT code's usual PAW data, as the ground state did."}, "notes": ["The hyperfine field rests on the calculated magnetic order, leaves out its orbital and dipolar parts, which can be as large, and isn't given as a value. It has hardly been tested at this nucleus, and may be several times off.", "Spin–orbit coupling is left out, which can move the gradients at and beside Au. In our tests it moved some heavy elements' by next to nothing, and Bi's in Bi₂Se₃ by over half.", "The gradients are those of the magnetic state, whose order, uneven filling of the orbitals or slight distortion can give a site a gradient or an asymmetry that the structure's symmetry forbids.", "The line was fitted to shifts from −1.47 to +2.45 mm/s, so one outside that range may be further off."], "caution": "The crystal's structure or ground state is in some doubt; see the notes after the results.", "structure": {"cell": {"a": 3.357, "c": 19.318}, "sites": [["Zr", "2a", 0, 0, 0], ["Zr", "4f", "1/3", "2/3", 0.135], ["Au", "2b", 0, 0, 0.25], ["C", "4f", "1/3", "2/3", 0.5729]], "relaxed_in": "r²SCAN", "starting_structure": "a calculated one from the Open Quantum Materials Database"}, "values": {"sites": {"Au": {"isomer_shift_mm_per_s": null, "quadrupole_splitting_mm_per_s": -2.28, "Vzz_1e21_V_per_m2": -21.5, "asymmetry": 0, "Vzz_axis": "along c", "contact_hyperfine_field_T": null}}}, "ground_state": {"method": "r²SCAN", "program": "dft", "energy_above_hull_meV_per_atom": 19, "magnetic_order": "ferromagnetic", "kind_of_order_is_decided_in_this_method": false}, "notes_on_the_results": {"notes": ["The parameters are for atoms at rest. Velocities are for the γ ray of 77.3 keV. The splitting has the sign of eQVzz, for the ground level's tabulated quadrupole moment Q of +547 mb (Stone, IAEA, INDC(NDS)-0833, 2021).", "At Au the isomer shift comes out as +6.56 mm/s.", "At Au, a coarser mesh of k-points changes the quadrupole splitting by 0.16 mm/s.", "At Au the calculation gives a contact hyperfine field of −17.4 T, counted as positive along the crystal's net spin moment.", "By Löwdin's projections in the DFT code, Au's d orbitals hold 9.60 electrons, and dxy + dx²−y² − (dxz + dyz)/2 − dz² is +0.07, with z along the axis of Vzz. These counts move charge from anions to cations, so they compare only between sites with like neighbours, and to about 0.03 electron. A positive imbalance makes Vzz more positive, but uneven p orbitals, which aren't counted, often outweigh it.", "The isomer shift is against a source in Pt, from the density at the nucleus by a straight line that is fitted to the measured shifts of 12 sites. It misses those by nearly a fifth of their range, so the shift isn't given as a value.", "The remaining notes are on the crystal's structure and ground state.", "The magnetic order is undecided, since the lowest states are too close to rank with confidence. DFT often gives a metal weak moments that the real one lacks, so this one's may not be real."]}, "run_times": {"this_property": ["r²SCAN single point with electric field gradients (12 atoms, 1,444 k-points, spin-polarised): 2.0 min on 4 vCPUs (Intel Xeon).", "r²SCAN single point with electric field gradients on a coarser k-mesh as a check (12 atoms, 675 k-points, spin-polarised): 42 s on 4 vCPUs (Intel Xeon).", "r²SCAN single point (12 atoms, 675 k-points, spin-polarised): 22 s on 16 vCPUs (AMD EPYC).", "Together these used 17 vCPU-minutes."]}}